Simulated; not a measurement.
{"property": "adsorption energy", "adsorbate": "SiH3(NiPr2)", "adsorbate_name": "(diisopropylamino)silane", "adsorbate_formula": "C6H17NSi", "surface": "bare hexagonal La₂O₃(0001)", "series": ["Adsorption of the monoaminosilanes on bare hexagonal La₂O₃(0001), changing the amino group", "Adsorption of SiH3(NiPr2) on bare oxides, changing the oxide"], "definition": "The energy of the slab with one adsorbate, less those of the relaxed clean slab and the free adsorbate, so that a negative one means binding. It has no zero-point, thermal or spin–orbit term.", "method": "Plane-wave PAW DFT, with a dipole correction and Gaussian smearing of 0.01 eV, extrapolated to none. r²SCAN+rVV10 relaxed the slabs at a cutoff of 570 eV with the Γ point. rev-vdW-DF2, RPBE-D3, HSE06-D3 and ωB97M-V are self-consistent single points on those structures, at 510 eV (570 for ωB97M-V). D3 is the dftd3 library's, with zero damping for RPBE and Becke–Johnson damping for HSE06. The free adsorbate is in a box, at Γ, relaxed from a conformer that the learned potential OrbMol chose. The DFT code's cutoffs are the middle of a smooth edge, and its single points have its search for lower electronic states. The slab's runs have no spin, and that with the adsorbate was tested for a magnetic state.", "slab": "The slab was cut from the bulk crystal, with 2 layers of five planes, of which the lowest is held. Its back is bare and relaxed. Its cell has 54 O and 36 La, and one adsorbate on one side, which is 0.83 per nm².", "search": "The learned potential PET-MAD with D3 and another learned potential proposed poses from 240 starts and 48 further moves. DFT took a few steps in 10 trials, and went on to relax 5. The search was for the whole molecule, and didn't look for its reactions, whose products may lie much lower. Starts were put in contact, so a barrier may lie between the gas and a structure here.", "known_errors": "Against 25 measured energies of small molecules on bare MgO, TiO₂ and ZnO, r²SCAN+rVV10 passed our check. It missed them by 0.12 eV on average (20% of their mean), always binding too strongly, and changes between like cases by 0.08 eV (23%). The other methods' errors in the energies were 9% in rev-vdW-DF2, 17% in RPBE-D3, 24% in HSE06-D3 and 19% in ωB97M-V. None of those adsorbates had Si, so this case counts as unchecked. In 76 adsorptions of molecules on silicon and, less often, its oxide and nitride, mostly weak ones, the mean differences from our values corrected to CCSD(T) were 8% (0.05 eV) for r²SCAN+rVV10, 10% for rev-vdW-DF2, 12% for ωB97M-V, 15% for RPBE-D3 and 17% for HSE06-D3. In 70 random cases, two searches that were at least as thorough as this one differed by over 0.05 eV in five (by up to 1.2 eV, or about 50%), and in a sixth only one of them found a minimum with the molecule whole. So a lower structure is missed in a few per cent or more. In 25 cases, 1.3 to 2 times the area moved the energy by 0.02 eV on average (1%), and 0.19 at most. In 27 cases on nine crystalline faces, a slab half as thick again moved it by 0.01 eV on average (1%) and 0.08 at most, but on rutile TiO₂(110) the thickness moved it by up to 0.3 eV (12%).", "adsorption_energy_eV": {"r²SCAN+rVV10": -1.16, "rev-vdW-DF2": -0.8, "RPBE-D3": -0.73, "HSE06-D3": -1.59, "ωB97M-V": -1.17}, "agreement": "The 5 functionals agree on the sign. They span 0.86 eV, or 74% of r²SCAN+rVV10's value.", "log10_of_the_desorption_rate_per_s": {"about": "Only an estimate, which takes the binding energy for the barrier. Its prefactor of 1e16 per second is assumed, and could be off by two or three powers of ten. Each 0.1 eV of error in the energy is about another, and r²SCAN+rVV10 mostly binds too strongly, so the true rate is probably higher, and may lie outside the range. A reaction may come first.", "150 °C": {"r²SCAN+rVV10": 2, "range_over_the_functionals": [-3, 7]}, "300 °C": {"r²SCAN+rVV10": 6, "range_over_the_functionals": [2, 10]}}, "in_r²SCAN+rVV10": {"geometry": {"about": "A bond here is a distance within 0.4 Å of the sum of two covalent radii, or 0.3 Å with H.", "binding": "Its Si is bonded to 1 O of the surface; 2 of its H are each bonded to 1 La of the surface.", "bonds_to_the_surface": {"adsorbate Si (which had bonds to 3 H and 1 N) to surface O (which had bonds to 3 La)": {"ang": [1.71], "bond_index_ICOBI": [0.61]}, "adsorbate H (which had bonds to 1 Si) to surface La (which had bonds to 6 O)": {"ang": [2.53, 2.61], "bond_index_ICOBI": [0.16, 0.14]}}, "height_of_its_lowest_Si_over_the_outermost_O_ang": 1.67, "its_most_changed_bonds_free_and_adsorbed_ang": {"Si–H": [[1.484, 1.602], [1.485, 1.583], [1.495, 1.533]], "Si–N": [[1.715, 1.752]], "C–N": [[1.471, 1.482], [1.469, 1.474]]}, "largest_move_in_the_slab_but_for_H_ang": {"La": 0.15}, "shortest_distance_to_its_periodic_images_ang": 5.85}, "parts_of_the_energy_eV": {"straining_the_slab": 0.38, "straining_the_adsorbate": 2.01, "between_its_periodic_images_without_the_slab": -0.01, "joining_the_two_in_those_shapes": -3.54}, "rVV10's_term_within_the_whole_eV": -0.58, "bader_charges_e": {"net_on_the_adsorbate's_atoms": 0.05, "at_its_closest_bonds_before_and_after": {"adsorbate Si (which had bonds to 3 H and 1 N)": [2.9, 3.01], "surface O (which had bonds to 3 La)": [-1.38, -1.55], "adsorbate H (which had bonds to 1 Si)": [-0.7, -0.72], "surface La (which had bonds to 6 O)": [2.09, 2.08]}}, "dipole_of_the_free_adsorbate_debye": 1.41, "shift_of_the_vacuum_level_on_adsorption_eV": 0.18, "other_relaxed_structures": [{"binding": "Its Si is bonded to 1 O of the surface; its N is bonded to 1 La of the surface; 1 of its H is bonded to 1 La of the surface.", "closest_bonds": ["adsorbate Si (which had bonds to 3 H and 1 N) to surface O (which had bonds to 3 La), 1.69 Å", "adsorbate N (which had bonds to 2 C and 1 Si) to surface La (which had bonds to 6 O), 2.71 Å"], "energy_from_the_same_zero_eV": -0.97}, {"binding": "Its H is near enough to the surface's La for a long or partial bond.", "closest_bonds": ["adsorbate H (which had bonds to 1 Si) to surface La (which had bonds to 6 O), 2.77 Å"], "energy_from_the_same_zero_eV": -0.74}], "structure": {"about": "In Å, from the slab's nearest atom, with z along the outward normal.", "cell_ang": [[11.786, 0.0, 0.0], [-5.893, 10.207, 0.0], [0.0, 0.0, 31.0]], "adsorbate": ["Si 0.12 0.05 1.70", "H 1.18 -0.99 2.08", "H 1.25 1.17 1.52", "H -1.04 -1.04 1.79", "C -3.07 2.12 2.99", "C -2.20 0.86 3.07", "C -2.35 0.15 4.41", "N -0.79 1.14 2.73", "C -0.15 2.16 3.59", "C 1.06 1.63 4.35", "C 0.18 3.46 2.85", "H -2.94 2.78 3.85", "H -2.82 2.70 2.10", "H -4.13 1.83 2.96", "H -2.57 0.18 2.30", "H -1.97 0.77 5.24", "H -1.79 -0.79 4.40", "H -3.40 -0.07 4.62", "H -0.90 2.42 4.35", "H 1.87 1.38 3.66", "H 0.80 0.73 4.91", "H 1.43 2.37 5.05", "H -0.69 3.81 2.29", "H 0.46 4.24 3.56", "H 1.03 3.32 2.18"], "nearest_atoms_of_the_slab": ["O 0.00 0.00 0.00", "O -1.89 3.45 -0.03", "O 2.11 3.49 -0.02", "La -2.00 -1.21 -0.55", "O -3.88 0.00 0.07", "La 0.13 2.40 -0.49", "La 2.15 -1.16 -0.53", "La -3.85 2.27 -0.54", "O -1.90 -3.44 0.00", "O 2.06 -3.40 0.04", "O 4.04 0.00 0.07", "O 2.05 1.14 -2.02", "La 4.03 2.27 -0.52", "La -1.89 5.70 -0.60", "O -5.81 3.40 0.08", "La 2.03 5.71 -0.60", "O 0.06 6.82 0.03"]}}, "orbital_levels_from_the_vacuum_eV": {"about": "A thin slab's edges differ from a thick crystal's, and may be those of either face. An empty level within 1.2 eV of the vacuum is left out.", "r²SCAN+rVV10": {"clean_slab_over_the_whole_zone": {"highest_filled": -5.74, "lowest_empty": -1.34}, "free_adsorbate": {"highest_filled": -5.15}, "clean_slab_on_the_mesh": {"highest_filled": -5.81, "lowest_empty": -1.34}, "with_the_adsorbate_on_the_mesh": {"highest_filled": -5.17, "lowest_empty": -1.53, "shares_of_those_on_the_adsorbate": [0.93, 0.0]}}, "HSE06": {"clean_slab_over_the_whole_zone": {"highest_filled": -6.36}, "free_adsorbate": {"highest_filled": -5.83}, "clean_slab_on_the_mesh": {"highest_filled": -6.44}, "with_the_adsorbate_on_the_mesh": {"highest_filled": -5.78, "lowest_empty": -1.23, "shares_of_those_on_the_adsorbate": [0.93, 0.01]}}}, "runs_below": "They are those on the slab with its adsorbate, and any that ran out of memory. The references' had like inputs, and are left out with their warnings. The first steps were stopped after six on purpose, which the DFT code can call a failure.", "run_times": ["relaxations with a learned potential, and not DFT (115 atoms): 16 s on one shared H100.", "search for poses with the learned potential PET-MAD-S 1.6.0 and D3 (115 atoms): 1,344 s on 16 vCPUs (AMD EPYC).", "r²SCAN+rVV10 first steps from several poses in the DFT code, 3 runs (115 atoms): 194 to 561 s each on 8 vCPUs (AMD EPYC, Intel Xeon).", "r²SCAN+rVV10 relaxation, 5 runs (115 atoms): 121 to 350 s each on 8 vCPUs (AMD EPYC, Intel Xeon).", "r²SCAN+rVV10 single point, 4 runs (115 atoms): 151 to 360 s each on 8 vCPUs (AMD EPYC, Intel Xeon).", "rev-vdW-DF2 and RPBE single points (115 atoms): 87 s on 8 vCPUs (Intel Xeon).", "HSE06 single point (115 atoms): 495 s on 8 vCPUs (AMD EPYC).", "run in the DFT code that needed more memory: 1,077 s on 8 vCPUs (Intel Xeon).", "ωB97M-V single point (115 atoms): 829 s on 16 vCPUs (AMD EPYC)."]}